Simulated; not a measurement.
{"formula": "Rb3Ba2UTe6", "space_group": "C2/m", "property": "effective masses", "method": {"name": "r²SCAN+rVV10 without spin–orbit coupling or phonons, as the bare bands' conductivity masses, averaged over each edge's carriers at 300 K", "program": "The DFT code and BoltzTraP2 26.3.1"}, "notes": ["A carrier's mass is the harmonic mean over directions.", "The distance to the next band is the least at one k-point, among the states within 0.1 eV of the edge.", "The moments are held in their order, which a real crystal may have lost at 300 K. Another order, even of nearly the same energy, can halve or double a heavy mass.", "In reality an actinide's 5f bands are much changed by spin–orbit coupling and by correlation, which are left out, so the figures for any edge that is made of them are only a rough guide.", "The remaining notes are on the crystal's structure and ground state.", "A partly filled 5f shell has several states in r²SCAN, and a calculation can end in one that is up to 0.1 eV per atom above the lowest, with another gap and another ranking of the magnetic orders.", "The ground state's moments on uranium are the spins alone, without the orbital moments that spin–orbit coupling brings. The real moments on uranium, and their order, may be quite different, or they may vanish.", "With moments on an open 5f shell, the gap in r²SCAN+rVV10 was typically one to two thirds of HSE06's in our tests, both without spin–orbit coupling, which may narrow them.", "r²SCAN+rVV10 can choose the wrong magnetic order, or give one to a crystal that really has none."], "caution": "Some of these results are doubtful; see the notes after them.", "values": {"electron_mass_mₑ": 4.9, "electron_masses_by_direction_mₑ": {"at 2° from a": 2.3, "along b": 8.3, "at 2° from the normal to the ab plane": 18}, "electron_density_of_states_mass_mₑ": 7.5, "effective_density_of_conduction_states_at_300_K_per_cm3": 5.1e+20, "distance_to_the_next_conduction_band_of_its_spin_eV": 0.0, "hole_mass_mₑ": 2.1, "hole_masses_by_direction_mₑ": {"along a": 1.3, "along b": 1.9, "normal to the ab plane": 11}, "hole_density_of_states_mass_mₑ": 4.2, "effective_density_of_valence_states_at_300_K_per_cm3": 2.2e+20, "distance_to_the_next_valence_band_of_its_spin_eV": 0.01}, "structure": {"cell": {"a": 8.421, "b": 14.537, "c": 8.778, "beta": 108.76}, "sites": [["Rb", "2a", 0, 0, 0], ["Rb", "4g", 0, 0.3233, 0], ["Ba", "4h", 0, 0.1653, 0.5], ["U", "2d", 0, 0.5, 0.5], ["Te", "4i", 0.2807, 0, 0.7137], ["Te", "8j", 0.2174, 0.3524, 0.7107]], "relaxed_in": "r²SCAN+rVV10", "starting_structure": "a calculated one from the Alexandria database"}, "ground_state": {"method": "r²SCAN+rVV10", "program": "dft", "energy_above_hull_meV_per_atom": 5, "magnetic_order": "antiferromagnetic"}, "notes_on_the_results": {"notes": ["The magnetic cell is twice as large as the crystal's primitive cell. That folds the bands, so the next band can be the same one, brought from another wavevector."], "on_the_method": {"known_error": "We have no test on magnets or on bands as narrow as its electrons', whose masses depend strongly on the functional, and whose real carriers often hop as small polarons."}}, "run_times": {"this_property": ["r²SCAN+rVV10 single point with band energies, 6 runs (24 atoms, 48 k-points, spin-polarised): from 46 s (bands at 32 k-points) to 4.6 min (bands at 320 k-points) on 16 vCPUs, summing to 17 min.", "BoltzTraP2, band interpolation and Boltzmann transport (24 atoms, 28 bands, 434 irreducible k-points): 13 s on 4 vCPUs (Intel Xeon).", "Together these used 4.5 vCPU-hours."]}}